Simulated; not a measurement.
{"formula": "C10H16CdN6NiO2", "space_group": "C2/c", "property": "orbital make-up of the electronic states", "method": {"name": "r²SCAN+rVV10, with Löwdin's projections of the states", "program": "our DFT code", "known_error": "In our tests on 61 crystals, our DFT code and VASP agreed within 0.05 eV on a centre and 1 point on a share nine times in ten, but another choice of orbitals often changes a share by 10 to 60% of itself, and typically moves a centre by 0.1 eV, or by 0.3 for an early metal's d and 0.7 for a metal's p."}, "notes": ["Our DFT code projects the states on free atoms' orbitals, made orthogonal by Löwdin's method, and our own script averages over energy, so counts and shares are approximate.", "A shell's centre is the mean energy of the middle 80% of its filled states, over all its element's atoms, and its marks are the means around their 10% and 90% points. Its count includes its share of the bonds, so a formally empty shell has one too.", "What a shell has below the lowest energy that is counted, as in the 2s bands of N, O and F, is left out, so its count can be short.", "In our tests against measurement (in arXiv:1505.05245 and arXiv:2007.11150), r²SCAN put the d states of Zn and Cd 1.6 to 3.2 eV too high.", "Energies are from the valence-band top, and states are counted down to −12 eV, or −17 for Cd 4d. A shell may have gaps between its marks, so its centre is a mean and needn't be a level. Weight in a distant band can pull a mark far out, and the centre too.", "The shares of the highest filled and the lowest empty state are means over any states that are degenerate with them. Those within 0.3 eV can differ, since a flatter band nearby can outweigh that state.", "The rest of the states lies in shells that aren't named, such as most elements' outer s, or in no orbital, as between the atoms. Most metals' empty p shells aren't projected on, so their neighbours' counts and shares take in part of that weight.", "The remaining notes are on the crystal's structure and ground state.", "The gap in r²SCAN+rVV10 is typically 20 to 30% too narrow, by our tests."], "values": {"filled_shells": {"Cd 4d": {"electrons_per_atom": 10.0, "centre_eV": -6.32, "lower_mark_eV": -7.3, "upper_mark_eV": -4.3}, "Ni 3d": {"electrons_per_atom": 8.6, "centre_eV": -1.26, "lower_mark_eV": -4.9, "upper_mark_eV": 0.0}, "C 2p": {"electrons_per_atom": 2.7, "centre_eV": -4.56, "lower_mark_eV": -7.9, "upper_mark_eV": -2.3}, "O 2p": {"electrons_per_atom": 4.4, "centre_eV": -3.66, "lower_mark_eV": -8.4, "upper_mark_eV": -0.6}, "N 2p": {"electrons_per_atom": 3.8, "centre_eV": -3.66, "lower_mark_eV": -7.2, "upper_mark_eV": -1.0}, "H 1s": {"electrons_per_atom": 0.7, "centre_eV": -5.21, "lower_mark_eV": -9.6, "upper_mark_eV": -1.4}}, "shares_within_0.3_eV_of_the_valence_band_top_percent": {"Ni 3d": 80, "O 2p": 4, "C 2p": 4, "H 1s": 2, "N 2p": 1, "the rest": 10}, "shares_within_0.3_eV_of_the_conduction_band_bottom_percent": {"C 2p": 39, "N 2p": 37, "H 1s": 4, "Ni 3d": 1, "the rest": 19}, "shares_of_the_highest_filled_state_percent": {"Ni 3d": 77, "C 2p": 5, "O 2p": 4, "N 2p": 3, "H 1s": 2, "the rest": 9}, "shares_of_the_lowest_empty_state_percent": {"C 2p": 40, "N 2p": 35, "H 1s": 5, "the rest": 19}}, "structure": {"cell": {"a": 10.858, "b": 10.297, "c": 13.978, "beta": 109.09}, "sites": [["Cd", "4e", 0, 0.1149, 0.25], ["Ni", "4c", 0.25, 0.25, 0], ["C", "8f", 0.0171, 0.4704, 0.5522], ["C", "8f", 0.1373, 0.299, 0.6511], ["C", "8f", 0.1611, 0.1805, 0.0788], ["C", "8f", 0.1791, 0.1282, 0.9024], ["C", "8f", 0.233, 0.1944, 0.6482], ["O", "8f", 0.0969, 0.3619, 0.5549], ["N", "8f", 0.1073, 0.1363, 0.1305], ["N", "8f", 0.1343, 0.0519, 0.8394], ["N", "8f", 0.1528, 0.2464, 0.3698], ["H", "8f", 0.073, 0.4409, 0.9332], ["H", "8f", 0.0688, 0.458, 0.1099], ["H", "8f", 0.0532, 0.256, 0.6663], ["H", "8f", 0.1054, 0.3122, 0.3993], ["H", "8f", 0.186, 0.1789, 0.4256], ["H", "8f", 0.1833, 0.3705, 0.7103], ["H", "8f", 0.1843, 0.1238, 0.5891], ["H", "8f", 0.2365, 0.357, 0.2796]], "relaxed_in": "r²SCAN+rVV10", "starting_structure": "a measured one from the Crystallography Open Database"}, "ground_state": {"method": "r²SCAN+rVV10", "program": "our DFT code", "energy_above_hull_meV_per_atom": 220, "magnetic_order": "none"}, "run_times": {"this_property": ["Our DFT code, r²SCAN+rVV10 single point with density of states (72 atoms, 48 k-points, 320-point k-mesh for the density of states): 2.5 min on 16 vCPUs (AMD EPYC)."]}}